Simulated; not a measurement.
{"formula": "Ba2InSbS5", "space_group": "Cmc2_1", "property": "Seebeck coefficient against doping and temperature", "of": {"carriers": "holes"}, "method": {"name": "Boltzmann equation at a constant relaxation time, on HSE06's bands with spin–orbit coupling, as our own script fitted them to its levels and r²SCAN's", "program": "The DFT code and BoltzTraP2 26.3.1", "known_error": "In our only tests with gaps over 1 eV in r²SCAN, on three oxides and TiCoSb, whose gaps reach 2.2 eV, it fell short of all 14 measured coefficients, typically by a third. Our checks add no k-points between the lines that a note describes, so a value can occasionally be off by several times what they show, above all where many bands cross near an edge, as in a supercell."}, "notes": ["Each mass is that of one parabolic band with as many holes and the same conductivity or Seebeck coefficient.", "The values without an axis are for grains of all orientations side by side.", "While one sign of carrier conducts, the coefficient depends on how the relaxation time changes with energy, and not on its length. The second set of values has scattering in proportion to the density of states, which in doped crystals missed measurements by more, nearly always falling short, and sometimes had the wrong sign.", "The highest power factor is sought among the dopings of 10¹⁷ to 10²¹ per cm³ that give the coefficient the carriers' own sign, and leave the Fermi level within 0.5 eV of the gap.", "Doping only moves the Fermi level in the static crystal's bands, which is crude at 10²¹ per cm³. Phonon drag and polarons are left out, and whether the crystal can be so doped or so heated isn't calculated.", "The remaining notes are on the crystal's structure and ground state.", "The gap in r²SCAN+rVV10 is typically 20 to 30% too narrow, by our tests."], "values": {"net_doping_per_cm3": [1e+18, 1e+19, 1e+20, 1e+21], "seebeck_coefficient_microvolt_per_K": {"300 K": [545, 349, 168, 37], "600 K": [634, 436, 242, 71], "900 K": [677, 478, 282, 96]}, "seebeck_coefficient_with_scattering_by_density_of_states_microvolt_per_K": {"300 K": [483, 288, 117, 19], "600 K": [582, 384, 196, 38], "900 K": [631, 433, 239, 59]}, "seebeck_coefficient_by_axis_microvolt_per_K": {"a": {"300 K": [548, 352, 171, 36], "600 K": [635, 437, 243, 67], "900 K": [676, 477, 280, 91]}, "b": {"300 K": [506, 309, 124, 34], "600 K": [592, 394, 203, 81], "900 K": [656, 458, 266, 124]}, "c": {"300 K": [552, 355, 174, 39], "600 K": [640, 442, 247, 74], "900 K": [682, 484, 287, 100]}}, "conductivity_over_relaxation_time_1e18_per_ohm_m_s": {"300 K": [0.035, 0.35, 3.4, 26], "600 K": [0.031, 0.31, 3.0, 24], "900 K": [0.027, 0.27, 2.6, 21]}, "conductivity_over_relaxation_time_by_axis_1e18_per_ohm_m_s": {"a": {"300 K": [0.058, 0.58, 5.7, 44], "600 K": [0.052, 0.52, 5.1, 40], "900 K": [0.046, 0.46, 4.5, 35]}, "b": {"300 K": [0.011, 0.1, 0.84, 3.1], "600 K": [0.0066, 0.065, 0.58, 3.2], "900 K": [0.0049, 0.049, 0.46, 3.2]}, "c": {"300 K": [0.037, 0.37, 3.7, 30], "600 K": [0.034, 0.34, 3.4, 28], "900 K": [0.031, 0.31, 3.0, 25]}}, "undoped_seebeck_coefficient_microvolt_per_K": {"900 K": -207}, "undoped_seebeck_coefficient_with_scattering_by_density_of_states_microvolt_per_K": {"900 K": -288}, "undoped_seebeck_coefficient_by_axis_microvolt_per_K": {"a": {"900 K": -486}, "b": {"900 K": 3}, "c": {"900 K": 910}}, "undoped_conductivity_over_relaxation_time_1e18_per_ohm_m_s": {"900 K": 9.5e-05}, "undoped_conductivity_over_relaxation_time_by_axis_1e18_per_ohm_m_s": {"a": {"900 K": 0.00022}, "b": {"900 K": 1.4e-05}, "c": {"900 K": 5.2e-05}}, "undoped_carriers_of_each_sign_per_cm3": {"900 K": 1500000000000000.0}, "fermi_level_below_the_valence_band_top_eV": {"300 K": [-0.1, -0.04, 0.04, 0.21], "600 K": [-0.26, -0.13, -0.01, 0.2], "900 K": [-0.44, -0.26, -0.07, 0.18]}, "conductivity_mass_in_electron_masses": {"300 K": [0.8, 0.8, 0.83, 1.1], "600 K": [0.91, 0.91, 0.93, 1.2], "900 K": [1.0, 1.0, 1.1, 1.3]}, "seebeck_mass_in_electron_masses": {"300 K": [1.5, 1.5, 1.6, 1.2], "600 K": [1.5, 1.5, 1.5, 1.2], "900 K": [1.4, 1.4, 1.4, 1.1]}, "highest_power_factor_over_relaxation_time_1e10_W_per_m_K2_s": {"300 K": 9.9, "600 K": 21, "900 K": 28}, "doping_at_that_power_factor_per_cm3": {"300 K": 2e+20, "600 K": 3e+20, "900 K": 4e+20}, "seebeck_coefficient_at_that_power_factor_microvolt_per_K": {"300 K": 140, "600 K": 166, "900 K": 177}, "gap_of_these_bands_eV": 1.88}, "structure": {"cell": {"a": 4.148, "b": 18.252, "c": 12.728}, "sites": [["Ba", "4a", 0, 0.1127, 0], ["Ba", "4a", 0, 0.131, 0.3808], ["In", "4a", 0, 0.4413, 0.2404], ["Sb", "4a", 0, 0.2189, 0.6664], ["S", "4a", 0, 0.0419, 0.6339], ["S", "4a", 0, 0.2833, 0.0289], ["S", "4a", 0, 0.3131, 0.3197], ["S", "4a", 0, 0.3528, 0.6877], ["S", "4a", 0, 0.4959, 0.909]], "relaxed_in": "r²SCAN+rVV10", "starting_structure": "a calculated one from the Alexandria database"}, "ground_state": {"method": "r²SCAN+rVV10", "program": "dft", "energy_above_hull_meV_per_atom": 10, "magnetic_order": "none"}, "notes_on_the_results": {"notes": ["The bands are r²SCAN's, corrected by a fit to HSE06's own levels at 48 k-points. Near the edges the fit misses a point that is left out of it by about 5 meV, on average.", "The bands have a gap of 1.88 eV, against a gap of 1.49 eV in r²SCAN with spin–orbit coupling.", "The sums count the calculated bands' states within 1.2 eV of the band edges, with BoltzTraP2's limit on the Fermi function's argument (fd._FD_XMAX) set to 60. For the second set, our script finds the mean squared velocity at each energy in bins of 0.005 meV, on up to eight randomly shifted k-meshes.", "BoltzTraP2 interpolated the bands from 999 k-points that symmetry leaves distinct, and misses further points near the edges by about 1 meV. The crystal's lattice planes lie up to 12.7 Å apart, so each k-point near a band edge was put on a line of 16 across the zone, at right angles to those planes. As a check, the sums were repeated with lines of half as many, and with a Fourier series that is smoother from one line to the next, each time with other random shifts. That changes the given tables of Seebeck coefficients and conductivities by 3% or less, with a coefficient's size taken as at least 86 μV/K and at most 500.", "The undoped values hang on the gap, and the coefficient above all on the assumption that electrons and holes have the same relaxation time. At 900 K they hold only for a perfect crystal, since a real one's defects can outnumber so few carriers. At 300 and 600 K so few carriers cross the gap that they aren't given."]}, "run_times": {"this_property": ["r²SCAN single point, 2 runs (18 atoms): 17 s (20 k-points) and 40 s (80 k-points) on 4 vCPUs (AMD EPYC).", "r²SCAN single point with band energies, 3 runs (18 atoms, 20 k-points): from 16 s (bands at 49 k-points) to 17 s (bands at 33 k-points) on 16 vCPUs (AMD EPYC), summing to 49 s.", "r²SCAN+SOC single point with band energies, 7 runs (18 atoms, 20 k-points): from 14 s (bands at 6 k-points) to 3.5 min (bands at 79 k-points) on 16 vCPUs, summing to 8.1 min.", "Gaussian-process model of a hybrid's correction to the bands, 4 runs: 2 to 3 s each on 4 vCPUs (AMD EPYC), summing to 9 s.", "HSE06+SOC single point with band energies, 4 runs (18 atoms, 10 k-points, light settings): from 4.7 min (bands at 12 k-points) to 9.4 min (bands at 9 k-points) on 32 vCPUs (Intel Xeon), summing to 26 min.", "r²SCAN+SOC single point with band energies, 8 runs (18 atoms, 20 k-points, bands at 87 k-points): 1.9 to 3.0 min each on 16 vCPUs (Intel Xeon), summing to 20 min.", "BoltzTraP2, band interpolation and Boltzmann transport, 3 runs (18 atoms, 20 bands): from 15 s (516 irreducible k-points) to 22 s (999 irreducible k-points) on 4 vCPUs (AMD EPYC), summing to 57 s.", "Together these used 22 vCPU-hours."]}}